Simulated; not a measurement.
{"formula": "CaTiSb(PO4)3", "space_group": "R3c", "property": "effective masses", "method": {"name": "r²SCAN without spin–orbit coupling or phonons, as the bare bands' conductivity masses, averaged over each edge's carriers at 300 K", "program": "The DFT code and BoltzTraP2 26.3.1"}, "notes": ["A carrier's mass is the harmonic mean over directions.", "The distance to the next band is the least at one k-point, among the states within 0.1 eV of the edge.", "A density-of-states mass gives the effective density of states at 300 K, and can lie under the conductivity mass where a band isn't parabolic.", "Coordinates of k are in the reciprocal axes of the conventional cell.", "The remaining notes are on the crystal's structure and ground state.", "The gap in r²SCAN is typically 20 to 30% too narrow, by our tests."], "caution": "Some of these results are doubtful; see the notes after them.", "values": {"electron_mass_mₑ": 21, "electron_masses_by_direction_mₑ": {"in the ab plane": 23, "along c": 18}, "electron_density_of_states_mass_mₑ": 14, "effective_density_of_conduction_states_at_300_K_per_cm3": 1.3e+21, "conduction_bottom_at": "Γ", "distance_to_the_next_conduction_band_eV": 0.0, "hole_mass_mₑ": 13, "hole_masses_by_direction_mₑ": {"in the ab plane": 14, "along c": 11}, "hole_density_of_states_mass_mₑ": 19, "effective_density_of_valence_states_at_300_K_per_cm3": 2.1e+21, "valence_top_at": "zone-boundary point k = (0, 0.5, 1)", "distance_to_the_next_valence_band_eV": 0.0}, "structure": {"cell": {"a": 8.821, "c": 21.826}, "sites": [["Ca", "6a", 0, 0, -0.0014], ["Ti", "6a", 0, 0, 0.1494], ["Sb", "6a", 0, 0, 0.3569], ["P", "18b", 0.0365, 0.2895, 0.2563], ["O", "18b", 0.031, 0.1954, 0.195], ["O", "18b", 0.0609, 0.2578, 0.9407], ["O", "18b", 0.1046, 0.2114, 0.3052], ["O", "18b", 0.1811, 0.483, 0.2503]], "relaxed_in": "r²SCAN", "starting_structure": "a calculated one from the Alexandria database"}, "ground_state": {"method": "r²SCAN", "program": "dft", "energy_above_hull_meV_per_atom": 65, "magnetic_order": "none"}, "notes_on_the_results": {"on_the_method": {"known_error": "We have no test on bands as narrow as its electrons' and holes', whose masses depend strongly on the functional, and whose real carriers often hop as small polarons."}}, "run_times": {"this_property": ["r²SCAN single point with band energies, 6 runs (36 atoms, 3×3×3 k-mesh): from 19 s (bands at 19 k-points) to 2.0 min (bands at 320 k-points) on 16 vCPUs (AMD EPYC), summing to 6.8 min.", "r²SCAN single point with band energies (36 atoms, 3×3×3 k-mesh, bands at 1 k-point): 23 s on 4 vCPUs (AMD EPYC).", "BoltzTraP2, band interpolation and Boltzmann transport (36 atoms, 8 bands, 329 irreducible k-points): 8 s on 4 vCPUs (Intel Xeon).", "Together these used 1.8 vCPU-hours."]}}